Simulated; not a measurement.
{"formula": "Mn3Al4", "space_group": "C2/m", "property": "magnetic ground state among collinear orders", "method": {"name": "r²SCAN", "program": "dft", "known_error": "On metals of V to Ni other than oxides and halides in our tests, it told rightly whether a magnet has a net moment or is an antiferromagnet in 82 of 96, made strong magnets' net moments 14% too large on average, and gave moments to 13 of 22 that have no magnetic order. Its competing phases and elements may have used one too. Put on one zero, their energies agreed within 0.13 meV per atom in nine of ten, but about one magnetic run in fifty ended in another state."}, "notes": ["The moments are spins alone, and a site's is that within a sphere whose radius is about 0.4 of its atom's shortest bond.", "A label such as Mn1 counts that element's sites, in the structure's order.", "The crystal's structure is within 0.1 Å of space group Immm.", "Plain r²SCAN's moments in the antiferromagnetic metals that we tested were about right where the measured ones are large, but 1 to 2 μB too high where those are about 2 μB or less. Plain r²SCAN also gives moments, small or large, to many metals that have no magnetic order.", "r²SCAN's large moments on Mn made several metals' volumes over 5% too large in our tests."], "caution": "Some of these results are doubtful; see the notes after them.", "values": {"magnetic_order": "antiferromagnetic", "kind_of_order_is_decided_in_this_method": false, "net_moment_μB_per_formula_unit": 0.0, "site_moments_μB": {"Mn1": [3.0, -3.0], "Mn2": [3.38, -3.38]}, "list_of_orders": [{"order": "the ground state's order (spins opposed in all of the Mn2–Mn2 pairs at 2.65 Å, none at 2.73 Å, half of the Mn1–Mn2 pairs at 4.74 Å and none at 5.46 Å)", "energy_meV_per_magnetic_atom": -102}, {"order": "spins opposed in none of the Mn2–Mn2 pairs at 2.65 Å, none at 2.73 Å, all of the Mn1–Mn2 pairs at 4.74 Å and all at 5.46 Å", "energy_meV_per_magnetic_atom": -90}, {"order": "spins opposed in all of the Mn2–Mn2 pairs at 2.65 Å, all at 2.73 Å, all of the Mn1–Mn2 pairs at 4.74 Å and none at 5.46 Å", "energy_meV_per_magnetic_atom": -84}, {"order": "parallel spins", "energy_meV_per_magnetic_atom": 0}]}, "structure": {"cell": {"a": 19.5, "b": 2.846, "c": 3.699, "beta": 100.58}, "sites": [["Mn", "2a", 0, 0, 0], ["Mn", "4i", 0.2849, 0, 0.2921], ["Al", "4i", 0.1453, 0, 0.1397], ["Al", "4i", 0.4305, 0, 0.4341]], "relaxed_in": "r²SCAN", "starting_structure": "a calculated one from the Alexandria database"}, "ground_state": {"method": "r²SCAN", "program": "dft", "energy_above_hull_meV_per_atom": 121}, "notes_on_the_results": {"notes": ["By their coarse meshes of k-points, the list's energies can be several meV off.", "The crystal's relaxation began in space group I4/mmm with 7 atoms in the primitive cell, and didn't keep that symmetry.", "The magnetic order is undecided, since the lowest states are too close to rank with confidence. One of them has a net moment of 3.6 μB per formula unit, and the values are for another. Spins are opposed in all of the Mn2–Mn2 pairs at 2.65 Å and in none at 2.73 Å. The spins form (001) layers 1.1 to 1.5 Å apart, three up and three down. In the usual tetragonal axes of the undistorted crystal, they are (101) layers.", "This is the lowest state found from 30 collinear starts. The list's distances and energies, per Mn, are from rougher runs with fewer k-points, on one structure close to the final one. With the two compared states relaxed and with the full k-points, this state lies 95 meV per Mn below parallel spins. The list leaves out further states, from −72 up.", "Parallel spins gain 22 meV per Mn by a distortion that changes the crystal's symmetry, to which an opposed order led, and the comparison allows for that."]}}